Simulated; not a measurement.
{"material": "amorphous Hf₀.₈Si₀.₂O₂ on SiGe", "family": "amorphous insulators on silicon, germanium and other cubic channels", "design": {"channel": "SiGe", "host": "Hf", "guest": "Si", "share": 0.2, "nitrogen": 0}, "what": "one cell of amorphous Hf₀.₈Si₀.₂O₂", "formula": "Hf28O70Si7", "method": "Quenched from the melt with the learned potential PET-MAD, which also gave the vibrations, and relaxed with its cell in r²SCAN (our DFT code). The gap with vibrations is from one snapshot, so its difference from the gap at rest is noisy. A gap is at Γ. It passes over one filled level for every 20 anions, and up to as many empty ones that are spread over fewer than ten atoms. The optical permittivity is from r²SCAN in VASP.", "check_against_measurements": {"summary": "This method failed its check, against internal photoemission from one group on 12 channels and photoemission from seven groups on silicon. Between channels, a change in the insulator's conduction edge over the channel's valence edge was 0.68 eV off (root mean square), where 0.5 was allowed and predicting no change gives 0.70. A change of insulator was 0.69 eV off for electrons, against 0.64, and 0.87 for holes, against 0.92. Without silica, both were about twice as far off as predicting no change. Against internal photoemission, the conduction edges of insulators other than silica lay 0.5 eV too low on silicon, on average, and 0.5 eV too high on germanium. Barriers for holes were 0.7 eV too high on average, and Al₂O₃'s and HfO₂'s on silicon 0.9 to 2.3 eV too high. Nine of the alloy channels weren't compared, SiGe among them. The channel's gap, which the barrier for electrons subtracts, is unchecked, as are the density, the permittivity and the bonds.", "properties": {}}, "caveats": ["By our own rule, a cell is partly crystallised if its cations' strongest Bragg peak is over half a perfect crystal's. Glassy ones have 0.15 to 0.4 of it, and some lie between.", "The hybrid's gaps of these glasses can miss those of real films by about 2 eV either way. Silica's is 9.9 eV against a measured 8.9 (Afanas'ev and Stesmans, 2000)."], "quench_ps": 13.8, "partly_crystallised": false, "density_g_cm3": 7.888, "optical_permittivity_zz": 3.809, "gap_ev": {"r2scan": 4.532, "hse06": 5.609, "dielectric_dependent_pbe0": 6.488, "dielectric_dependent_pbe0_with_vibrations": 6.278}, "cations": {"Hf": {"anions_around": 6.536, "median_bond_angstrom": 2.117}, "Si": {"anions_around": 4.143, "median_bond_angstrom": 1.632}}, "largest_force_left_ev_angstrom": 0.047, "structure_from_learned_potential": {"lattice_angstrom": [[11.072, 0.0, 0.0], [0.0, 11.072, 0.0], [0.0, 0.0, 11.072]], "sites_fractional": [["O", 0.5026, 0.9572, 0.4632], ["Hf", 0.0994, 0.0844, 0.4327], ["Hf", 0.2607, 0.2903, 0.2811], ["O", 0.337, 0.6621, 0.3845], ["Hf", 0.5299, 0.3135, 0.4467], ["Hf", 0.5793, 0.8365, 0.583], ["O", 0.5855, 0.2743, 0.0799], ["O", 0.116, 0.3112, 0.6718], ["O", 0.7674, 0.1336, 0.9866], ["O", 0.1066, 0.0506, 0.6207], ["O", 0.1428, 0.2701, 0.439], ["O", 0.314, 0.0333, 0.7262], ["O", 0.7825, 0.8131, 0.0653], ["Si", 0.9627, 0.3204, 0.1285], ["O", 0.4949, 0.2465, 0.6205], ["Si", 0.108, 0.7002, 0.7456], ["Hf", 0.9987, 0.6438, 0.5147], ["Hf", 0.1753, 0.1737, 0.7668], ["Hf", 0.1662, 0.0796, 0.0925], ["Hf", 0.2427, 0.8941, 0.6288], ["O", 0.5566, 0.6728, 0.4924], ["O", 0.1087, 0.9004, 0.1414], ["O", 0.956, 0.8455, 0.5557], ["O", 0.7135, 0.833, 0.4661], ["O", 0.1883, 0.7085, 0.6172], ["Hf", 0.4709, 0.4058, 0.7096], ["Hf", 0.3884, 0.6265, 0.5481], ["O", 0.635, 0.6511, 0.9738], ["O", 0.5285, 0.0299, 0.1892], ["Si", 0.7027, 0.1174, 0.6411], ["O", 0.6939, 0.2056, 0.5209], ["O", 0.3453, 0.261, 0.7923], ["O", 0.7963, 0.0092, 0.2432], ["O", 0.9224, 0.1266, 0.4225], ["O", 0.9774, 0.0441, 0.0512], ["Hf", 0.9198, 0.8793, 0.1614], ["O", 0.6381, 0.2331, 0.3005], ["Hf", 0.8118, 0.613, 0.0604], ["Hf", 0.7715, 0.5804, 0.7282], ["O", 0.1126, 0.4994, 0.5175], ["O", 0.8532, 0.789, 0.3126], ["O", 0.9341, 0.2751, 0.9893], ["O", 0.5961, 0.0134, 0.6664], ["Hf", 0.4078, 0.2892, 0.9808], ["Hf", 0.4717, 0.1187, 0.761], ["O", 0.9308, 0.3524, 0.5169], ["O", 0.7378, 0.4411, 0.05], ["O", 0.4006, 0.7983, 0.6327], ["O", 0.297, 0.4391, 0.9433], ["Hf", 0.9514, 0.9547, 0.7103], ["O", 0.6748, 0.7553, 0.722], ["O", 0.2422, 0.9414, 0.454], ["O", 0.3222, 0.226, 0.1277], ["O", 0.0854, 0.256, 0.1782], ["O", 0.0948, 0.7082, 0.3751], ["Hf", 0.7101, 0.8144, 0.8936], ["O", 0.4055, 0.6463, 0.9093], ["Hf", 0.6809, 0.1252, 0.161], ["Hf", 0.6234, 0.4168, 0.1997], ["O", 0.294, 0.979, 0.0187], ["O", 0.9669, 0.6959, 0.1272], ["O", 0.6958, 0.5948, 0.2194], ["Hf", 0.4081, 0.0264, 0.3426], ["O", 0.9171, 0.5659, 0.358], ["O", 0.4349, 0.4499, 0.5262], ["O", 0.17, 0.1759, 0.9404], ["O", 0.8472, 0.2816, 0.2169], ["O", 0.5545, 0.8918, 0.935], ["O", 0.8164, 0.6115, 0.5521], ["O", 0.0258, 0.9425, 0.3408], ["Hf", 0.3539, 0.5803, 0.2302], ["Si", 0.5011, 0.6325, 0.0186], ["Hf", 0.741, 0.654, 0.3894], ["O", 0.8171, 0.0308, 0.6072], ["O", 0.21, 0.4638, 0.252], ["O", 0.2116, 0.6796, 0.178], ["O", 0.3365, 0.5327, 0.7209], ["O", 0.3924, 0.205, 0.3905], ["O", 0.4475, 0.409, 0.2911], ["O", 0.215, 0.0948, 0.2845], ["O", 0.6831, 0.4279, 0.3901], ["O", 0.3538, 0.8882, 0.2429], ["O", 0.6862, 0.1911, 0.765], ["Hf", 0.8164, 0.2817, 0.4033], ["Hf", 0.8542, 0.9394, 0.4243], ["Hf", 0.4432, 0.9123, 0.0719], ["Si", 0.9147, 0.1307, 0.952], ["O", 0.8441, 0.9196, 0.8408], ["O", 0.8021, 0.4203, 0.8031], ["O", 0.1728, 0.6345, 0.8574], ["O", 0.9751, 0.1151, 0.8164], ["O", 0.1052, 0.8496, 0.7647], ["O", 0.8329, 0.6577, 0.8868], ["Hf", 0.1875, 0.8348, 0.2869], ["Hf", 0.057, 0.5828, 0.2365], ["O", 0.5439, 0.3678, 0.8737], ["O", 0.9841, 0.6385, 0.705], ["Hf", 0.7149, 0.3164, 0.9124], ["O", 0.4828, 0.5062, 0.0954], ["Si", 0.2977, 0.5582, 0.8628], ["Si", 0.0753, 0.3617, 0.5412], ["O", 0.9671, 0.4668, 0.1224], ["O", 0.4756, 0.1263, 0.9338], ["O", 0.4537, 0.7258, 0.1223], ["O", 0.6064, 0.5145, 0.6909]]}, "structure_after_r2scan": {"lattice_angstrom": [[10.638, -0.061, 0.172], [-0.061, 10.813, 0.325], [0.172, 0.325, 11.568]], "sites_fractional": [["O", 0.5291, 0.9875, 0.4696], ["Hf", 0.1046, 0.0809, 0.4461], ["Hf", 0.2688, 0.2968, 0.282], ["O", 0.33, 0.6705, 0.3886], ["Hf", 0.5358, 0.3166, 0.4464], ["Hf", 0.6038, 0.8482, 0.5687], ["O", 0.5846, 0.2774, 0.0853], ["O", 0.1579, 0.2956, 0.6788], ["O", 0.7722, 0.1468, 0.9827], ["O", 0.1128, 0.0532, 0.6246], ["O", 0.166, 0.2661, 0.4472], ["O", 0.3116, 0.004, 0.7569], ["O", 0.7653, 0.8144, 0.0427], ["Si", 0.9722, 0.3262, 0.121], ["O", 0.5159, 0.2219, 0.6065], ["Si", 0.0934, 0.6892, 0.7186], ["Hf", 0.9944, 0.5613, 0.493], ["Hf", 0.1883, 0.1525, 0.7857], ["Hf", 0.163, 0.0805, 0.1178], ["Hf", 0.2503, 0.891, 0.6343], ["O", 0.5566, 0.6648, 0.491], ["O", 0.0825, 0.9178, 0.2047], ["O", 0.8176, 0.9188, 0.5704], ["O", 0.689, 0.8311, 0.4117], ["O", 0.2027, 0.7058, 0.6126], ["Hf", 0.485, 0.3751, 0.7102], ["Hf", 0.3787, 0.6172, 0.5523], ["O", 0.6216, 0.649, 0.9573], ["O", 0.5413, 0.0297, 0.1978], ["Si", 0.6716, 0.1646, 0.6444], ["O", 0.7106, 0.244, 0.5143], ["O", 0.37, 0.228, 0.8002], ["O", 0.8076, 0.0075, 0.2313], ["O", 0.9263, 0.1312, 0.4101], ["O", 0.9838, 0.0368, 0.0453], ["Hf", 0.9057, 0.8731, 0.1399], ["O", 0.6451, 0.2422, 0.3013], ["Hf", 0.8104, 0.6171, 0.0374], ["Hf", 0.7791, 0.5785, 0.7164], ["O", 0.1706, 0.4898, 0.5293], ["O", 0.8671, 0.7756, 0.2971], ["O", 0.963, 0.2763, 0.9922], ["O", 0.6107, 0.0154, 0.6782], ["Hf", 0.3791, 0.2786, 0.9779], ["Hf", 0.4854, 0.0631, 0.8096], ["O", 0.9668, 0.3646, 0.5316], ["O", 0.7352, 0.4455, 0.0466], ["O", 0.4175, 0.8006, 0.6231], ["O", 0.2676, 0.4252, 0.935], ["Hf", 0.9203, 0.9954, 0.695], ["O", 0.6737, 0.7427, 0.7127], ["O", 0.2666, 0.9451, 0.4648], ["O", 0.3282, 0.2205, 0.1411], ["O", 0.091, 0.2614, 0.1838], ["O", 0.0755, 0.6742, 0.3753], ["Hf", 0.6997, 0.8141, 0.871], ["O", 0.3753, 0.6464, 0.9162], ["Hf", 0.69, 0.143, 0.1665], ["Hf", 0.6163, 0.4244, 0.1943], ["O", 0.2746, 0.9613, 0.0458], ["O", 0.9675, 0.7021, 0.1015], ["O", 0.6937, 0.6023, 0.2044], ["Hf", 0.4202, 0.0267, 0.3482], ["O", 0.9333, 0.4839, 0.3408], ["O", 0.4331, 0.4373, 0.5379], ["O", 0.2026, 0.1752, 0.9564], ["O", 0.8495, 0.2826, 0.2064], ["O", 0.532, 0.9002, 0.9073], ["O", 0.812, 0.6061, 0.5224], ["O", 0.0363, 0.9076, 0.429], ["Hf", 0.3549, 0.5996, 0.2353], ["Si", 0.4829, 0.6348, 0.0104], ["Hf", 0.7135, 0.6483, 0.3787], ["O", 0.8209, 0.1416, 0.6702], ["O", 0.2093, 0.4733, 0.2406], ["O", 0.2072, 0.7015, 0.1896], ["O", 0.3556, 0.5236, 0.728], ["O", 0.4012, 0.2057, 0.3848], ["O", 0.4411, 0.4229, 0.2982], ["O", 0.2126, 0.0954, 0.2978], ["O", 0.6817, 0.4438, 0.3756], ["O", 0.355, 0.8903, 0.2527], ["O", 0.6271, 0.2168, 0.7782], ["Hf", 0.8399, 0.3093, 0.3908], ["Hf", 0.8508, 0.9321, 0.396], ["Hf", 0.4443, 0.9304, 0.0777], ["Si", 0.9257, 0.1385, 0.9532], ["O", 0.8316, 0.9353, 0.8335], ["O", 0.8067, 0.426, 0.8184], ["O", 0.1539, 0.6187, 0.8291], ["O", 0.9979, 0.1179, 0.8295], ["O", 0.0734, 0.8378, 0.7283], ["O", 0.8353, 0.6658, 0.8682], ["Hf", 0.1872, 0.8262, 0.3251], ["Hf", 0.0529, 0.587, 0.2189], ["O", 0.5195, 0.3889, 0.8885], ["O", 0.9776, 0.6131, 0.6686], ["Hf", 0.694, 0.3258, 0.9187], ["O", 0.4661, 0.5108, 0.0986], ["Si", 0.2862, 0.5484, 0.8535], ["Si", 0.1201, 0.3495, 0.5543], ["O", 0.9749, 0.475, 0.1032], ["O", 0.4737, 0.1064, 0.9741], ["O", 0.452, 0.7361, 0.1077], ["O", 0.63, 0.48, 0.6745]]}, "run_times": ["r²SCAN and HSE06 on the channel's crystal in our DFT code (8 atoms): 40 s on 16 vCPUs (AMD EPYC).", "melt, quench and vibrations of the glass with PET-MAD, 6 runs (105 atoms): 2,193 to 2,435 s each on 4 vCPUs (AMD EPYC).", "r²SCAN relaxation of the glass in our DFT code, 6 runs (105 atoms): 224 to 977 s each on 16 vCPUs (AMD EPYC, Intel Xeon).", "levels of the glass in our DFT code, once with HSE06 and twice with dielectric-dependent PBE0, 6 runs (105 atoms): 405 to 776 s each on 16 vCPUs (AMD EPYC, Intel Xeon).", "melt and quench of the insulator on the channel with PET-MAD, 10 runs (224 atoms): 517 to 1,326 s each on 16 vCPUs (AMD EPYC, Intel Xeon).", "r²SCAN relaxation of the stack in our DFT code, 10 runs (224 atoms): 191 to 578 s each on 16 vCPUs (AMD EPYC, Intel Xeon)."]}